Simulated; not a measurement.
{"formula": "Cs3BaTc2O8", "space_group": "P-3m1", "property": "relaxed structure and formation energy", "method": {"name": "r²SCAN", "program": "dft", "known_error": "On oxides and halides in our tests, it missed measured formation enthalpies by 0.07 eV per atom and volumes by 1% on average. Its competing phases and elements may have used any of our builds. Put on one zero, their energies agreed within 0.13 meV per atom in nine of ten, but about one magnetic run in fifty ended in another state."}, "notes": ["A learned potential took the relaxation's first steps, and DFT finished it. No distortion of lower symmetry was looked for, except any that an order of spins or orbitals brings, so the crystal may be unstable against one.", "The hull is built from a list of measured and predicted phases of these elements, in the same method. Most of those were relaxed by a learned potential and then loosely by DFT, which in a few left the potential's cell as it was.", "In our tests the cohesive energies of 22 transition metals missed by 0.4 eV per atom on average, and a compound carries its elements' errors in proportion.", "The density takes Tc's mass number as 98.", "The states at the Fermi level are averaged over about 0.1 eV.", "A label such as Cs1 counts that element's sites, in the structure's order.", "The formation energy is relative to bcc Cs, bcc Ba, hcp Tc and O₂ molecules.", "Our list of phases has no other structure of this formula, so none was compared.", "Technetium has no stable isotope, so this crystal is radioactive.", "Without a U, r²SCAN can turn an insulating oxide or halide with moments into a metal.", "r²SCAN can give a metal moments that are too large, or that the real one lacks, and can choose the wrong order."], "caution": "Some of these results are doubtful; see the notes after them.", "structure": {"cell": {"a": 6.502, "c": 8.418}, "sites": [["Cs", "1a", 0, 0, 0], ["Cs", "2d", "1/3", "2/3", 0.3239], ["Ba", "1b", 0, 0, 0.5], ["Tc", "2d", "1/3", "2/3", 0.775], ["O", "2d", "1/3", "2/3", 0.983], ["O", "6i", 0.1848, 0.8152, 0.6924]], "relaxed_in": "r²SCAN", "before_relaxation": {"source": "a calculated one from the Alexandria database", "space_group": "P-3m1", "cell": {"a": 6.62, "c": 8.572}, "sites": [["Cs", "1a", 0, 0, 0], ["Cs", "2d", "1/3", "2/3", 0.3144], ["Ba", "1b", 0, 0, 0.5], ["Tc", "2d", "1/3", "2/3", 0.7697], ["O", "2d", "1/3", "2/3", 0.9772], ["O", "6i", 0.1848, 0.8152, 0.6896]]}}, "values": {"formation_energy_eV_per_atom": -1.99, "energy_above_hull_meV_per_atom": 51, "cohesive_energy_eV_per_atom": 4.8, "band_gap_eV": 0.0, "states_at_fermi_level_per_eV_per_atom": 0.56, "unenhanced_sommerfeld_coefficient_mJ_per_K2_per_mol_of_atoms": 1.33, "density_g_per_cm3": 4.63, "volume_Å3_per_atom": 22.01, "magnetic_order": "ferromagnetic", "kind_of_order_is_decided_in_this_method": false, "net_moment_μB_per_formula_unit": 3.0, "dimensions_of_bonding": 3, "is_polar": false, "nearest_neighbours_Å": {"Tc–O": 1.75, "Ba–O": 2.64, "Cs–O": 2.87}, "neighbours": {"Cs1": "12 O (6 at 3.32 and 6 at 3.76 Å)", "Cs2": "10 O (1 at 2.87, 6 at 3.26 and 3 at 3.52 Å)", "Ba": "6 O at 2.64 Å [BaO₆ octahedron, angles 86 to 94°]", "Tc": "4 O (1 at 1.75 and 3 at 1.81 Å) [TcO₄ tetrahedron, angles 106 to 113°]", "O1": "1 Tc at 1.75 Å and 4 Cs (1 at 2.87 and 3 at 3.76 Å)", "O2": "1 Tc at 1.81 Å, 1 Ba at 2.64 Å and 4 Cs (2 at 3.26, 1 at 3.32 and 1 at 3.52 Å)"}, "shortest_distances_of_other_pairs_Å": {"Cs–Tc": 3.8}, "lowest_mixture_of_other_formulas": [{"formula": "Cs2TcO4", "space_group": "Pnma", "share_of_atoms": 0.75, "formation_energy_eV_per_atom": -1.865, "structure_is_by_analogy": true}, {"formula": "Ba2TcO4", "space_group": "I4/mmm", "share_of_atoms": 0.25, "formation_energy_eV_per_atom": -2.573, "structure_is_by_analogy": true}], "energy_above_that_mixture_meV_per_atom": 51}, "notes_on_the_results": {"notes": ["Through its 6 O, Ba shares corners with 6 Tc. Through its 4 O, Tc shares corners with 3 Ba. That count leaves out Cs.", "The magnetic order is undecided, since the lowest states are too close to rank with confidence.", "A distortion to a lower symmetry strains the crystal by up to 0.6% and shifts atoms by up to 0.05 Å, which is averaged out in the structure that is given.", "Its Fermi level lies about 0.1 eV below a gap of about 0.7 eV, with 1 hole between them for every 14 atoms."]}, "run_times": {"relaxation_and_ground_state": ["The learned potential PET-MAD, first guess at the structure, which DFT may not use (14 atoms): 12 s on 4 vCPUs (AMD EPYC).", "r²SCAN single point, 6 runs (14 atoms): from 10 s (100 k-points, light settings) to 26 s (72 k-points, spin-polarised, light settings) on 4 vCPUs (Intel Xeon), summing to 1.8 min.", "r²SCAN single point, 20 runs (spin-polarised): from 9 s (14 atoms, 72 k-points, light settings) to 93 s (56 atoms, 36 k-points, light settings) on 16 vCPUs, summing to 8.7 min.", "r²SCAN relaxation, 5 runs (spin-polarised): from 23 s (14 atoms, 144 k-points, 6 steps) to 69 s (28 atoms, 72 k-points, 5 steps) on 16 vCPUs (Intel Xeon), summing to 3.4 min.", "r²SCAN single point with band energies, 2 runs (14 atoms, 288 k-points, spin-polarised): 31 s (bands at 5 k-points) and 59 s (bands at 216 k-points) on 16 vCPUs (Intel Xeon).", "Together these used 3.7 vCPU-hours."]}}